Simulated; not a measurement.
{"formula": "Tl2Cr2O7", "space_group": "P-1", "property": "barrier to an ion's migration", "of": {"ion": "Tl", "charge": 1, "mechanism": "vacancy", "path": "the easiest"}, "method": {"name": "HSE06 in a supercell, on paths from nudged elastic bands in the learned potential PET-MAD", "program": "The DFT code, with UPET 0.3.1 and ASE 3.30 for the paths", "known_error": "In our tests on 21 barriers of charged defects in insulators, nearly all of them vacancies, HSE06 missed the measured one by 0.16 eV on average and was too low in 17, where r²SCAN missed by 0.13 eV."}, "notes": ["The barrier is the least energy, above the lowest form of one isolated vacancy, at which the hops that were found join into an endless path. The energy to make the vacancy, its binding to other defects, and zero-point motion are left out.", "The supercell has 88 atoms and repeats every 10.7 Å, with the crystal's lattice held. The vacancy is made by removing Tl⁺, against a uniform background charge, so no polaron goes with it. The lattice is r²SCAN's, and HSE06's own could give another barrier. The potential has no notion of charge, so its own energies may be those of another charge.", "The potential's own figures and the size corrections come from structures that the learned potential PET-MAD relaxed and DFT didn't. The potential was trained on r²SCAN, and has no notion of charge.", "Each energy has its own size correction, for the strain between the defect and its periodic copies, which the potential finds in a cell of 264 atoms.", "HSE06 samples the supercell's whole zone with one special k-point.", "An element's sites are numbered in the order in which the structure lists them.", "The search follows a limited number of forms and hops, and can miss a lower path.", "Fixed settings of the search for hops, unless a run says otherwise: BFGS relaxes the defect's forms to 0.015 eV/Å or for 150 steps, whichever comes first. Each hop is first relaxed halfway along, in up to 5 of the roomiest ways past the atoms in between. Only hops that may bear on a barrier, and a few more, get a band, by one of those ways. Another way gets one only if its middle lies below that band's top, so a lower way can be missed. A band starts with 5 to 9 images between its ends, and has springs of 1 eV/Å² and the improved tangent. FIRE moves it to 0.3 eV/Å or for 25 steps, and then, with its top image climbing and looser limits for the others, to 0.04 eV/Å or for 80 steps. A band that passes a resting place is split there. A top image that hasn't settled is then moved on its own, by BFGS. A hop is given up if its ends relax to other places, if over 0.12 eV/Å is left on its top image, or if an atom jumps over 2.2 Å between images. In a larger cell BFGS relaxes each form and saddle to 0.01 eV/Å or for 110 steps, with a saddle kept from moving along its unstable mode, or along its band if none is found. It counts as lost there if its fastest atom's distance to one of its 4 nearest neighbours changes by over 0.3 Å. Any band still running 120 minutes into the search is stopped, and so is any relaxation at 180 minutes.", "Fixed settings of the denser bands in PET-MAD: up to 12 hops that still have no saddle, and may decide the easiest path or the barrier that was asked for, get such bands from two starts, and keep the lower. Those have 7 to 35 images between their ends, whatever number the run has set, and springs of 5 eV/Å². FIRE moves them whole for up to 250 steps, and only then do their top images climb, by BFGS. They are given up 220 minutes into the search, and in this potential the search's other two limits on time are 180 minutes longer than usual.", "Fixed settings of DFT's correction of a hop: it takes up to 10 quasi-Newton steps, which start from the potential's force constants and move no atom over 0.2 Å. They end once the next is predicted to change the energy by under 0.02 eV, or 0.06 after the last that is allowed, and that change is added. A saddle whose first forces reach 0.15 eV/Å (rms) is also tested by a step off it, if any step is left. HSE06 takes its own such steps after the semilocal functional's, from that one's geometry and force constants wherever it has settled the cell.", "The values leave out spin–orbit coupling.", "The remaining notes are on the crystal's structure and ground state.", "The gap in r²SCAN is typically 20 to 30% too narrow, by our tests."], "structure": {"cell": {"a": 7.302, "b": 7.454, "c": 7.689, "alpha": 109.15, "beta": 91.57, "gamma": 109.14}, "sites": [["Tl", "2i", 0.1204, 0.0077, 0.2539], ["Tl", "2i", 0.3098, 0.5848, 0.7331], ["Cr", "2i", 0.1973, 0.5149, 0.247], ["Cr", "2i", 0.4205, 0.1243, 0.7785], ["O", "2i", 0.025, 0.3291, 0.0949], ["O", "2i", 0.1006, 0.6575, 0.3887], ["O", "2i", 0.2652, 0.1551, 0.6473], ["O", "2i", 0.3117, 0.425, 0.3618], ["O", "2i", 0.3249, 0.0871, 0.9549], ["O", "2i", 0.365, 0.6533, 0.1344], ["O", "2i", 0.4816, 0.9338, 0.6656]], "relaxed_in": "r²SCAN", "starting_structure": "a measured one from the Crystallography Open Database"}, "values": {"barrier_eV": 0.48, "path_crosses_the_crystal": "along c", "hops_calculated_in_DFT": [{"between": "Tl1 and Tl1", "length_Å": 4.19, "direction": "along [102]", "saddle_above_the_lowest_form_eV": 0.43}, {"between": "Tl1 and Tl1", "length_Å": 4.24, "direction": "along [1 0 −2]", "saddle_above_the_lowest_form_eV": 0.48}], "energy_above_the_lowest_form_eV": {"Tl1": 0.0, "Tl2": 0.02}, "neighbours_of_the_moving_ion": {"at_the_limiting_saddle": "4 O at 2.54 to 2.83 Å, 2 more O at 3.49 Å and 4 Cr at 3.70 to 4.27 Å", "nearest_other_atom_there": "O at 3.75 Å", "nearest_O_there_had_they_not_moved": "1.97 to 2.76 Å", "nearest_O_when_it_is_on_its_lattice_site": "7 at 2.78 to 3.07 Å"}, "size_correction_in_the_barrier_eV": -0.02, "by_the_learned_potential_alone": {"barrier_eV": 0.52, "energies_along_the_limiting_hop_without_size_correction_eV": [0.0, 0.07, 0.21, 0.43, 0.54, 0.4, 0.19, 0.07, 0.01], "limiting_hop_bows_by_Å": 0.1}}, "ground_state": {"method": "r²SCAN", "program": "dft", "energy_above_hull_meV_per_atom": 0, "magnetic_order": "none"}, "notes_on_the_results": {"notes": ["As the potential relaxes it, without DFT, the vacancy is lowest at Tl1. It is 0.02 eV higher at Tl2.", "For comparison, r²SCAN by the DFT code puts the limiting saddle 0.52 eV above the same form of the vacancy, with the same correction for the cell's size, where HSE06 has 0.48.", "On the vacancy as r²SCAN had relaxed it, HSE06 found forces of 0.78 eV/Å (rms), and took 1 step, which moved atoms by up to 0.09 Å. On the saddle as r²SCAN had relaxed it, HSE06 found forces of 0.77 eV/Å (rms), and took 1 step, which moved atoms by up to 0.10 Å.", "Of 14 candidate hops, the potential has a finished band for 9. With no correction for the cell's size, it has the limiting hop's top at 0.54 eV. The lowest hops that this calculation left to the potential are one from Tl1 to Tl2, of 4.41 Å, with its top at 0.46 eV; one from Tl2 to Tl2, of 5.23 Å, at 0.55 eV; one from Tl2 to Tl2, of 4.69 Å, at 0.74 eV. Those with no finished band include one from Tl1 to Tl2, of 5.97 Å, whose roughly relaxed middle lies at 1.30 eV.", "HSE06's barrier was sought only for the easiest path. In the semilocal functional, the easiest path takes 0.52 eV, and joining hops into one network in all three directions takes 0.82 eV, by a calculation that rests partly on structures which only the potential relaxed.", "In the supercell the potential has 0.54 eV for the saddle that limits its own easiest path, and on the same structures, with no atom moved, a second potential, PET-OMat, has 0.55 eV."]}, "run_times": {"this_property": ["HSE06 single point, 11 runs: from 18 s (22 atoms, 18 k-points) to 98 s (87 atoms, 1 k-point, charged cell) on 16 vCPUs (AMD EPYC), summing to 13 min.", "The learned potential PET-MAD, relaxations and nudged elastic bands for a vacancy's hops, then single points of the smaller cell in PET-OMat (87 atoms, at least 9 paths, minima and saddles relaxed again with 263 atoms): 17 min on 16 vCPUs (AMD EPYC).", "The learned potential PET-MAD, finite-difference Hessian to precondition DFT's steps, 4 runs (87 atoms): 81 s to 1.9 min each on 4 vCPUs (AMD EPYC), summing to 6.4 min.", "r²SCAN single point, 7 runs (87 atoms, 1 k-point, charged cell): 27 to 37 s each on 4 vCPUs (AMD EPYC), summing to 3.8 min.", "Together these used 8.7 vCPU-hours."]}}